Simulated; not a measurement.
{"formula": "RbGe2SiP3", "space_group": "Pmc2_1", "property": "spin–orbit splittings at the band edges", "method": {"name": "r²SCAN with spin–orbit coupling", "program": "dft", "known_error": "In our tests on 11 semiconductors with no atom heavier than tellurium, r²SCAN's split-off energies were typically 5% under the measured ones (in Carrier and Wei, arXiv:cond-mat/0403409), while its gaps are usually too narrow, and its spin splittings have had only one test against measurement (Sakano et al., arXiv:1205.3005)."}, "notes": ["The bands, and so the gap, were made self-consistent with spin–orbit coupling, with no atom moved.", "Coordinates of k are in the reciprocal axes of the conventional cell."], "caution": "The crystal's structure or ground state is in some doubt; see the notes after the results.", "values": {"r²SCAN_gap_without_the_coupling_eV": 1.1, "r²SCAN_gap_with_the_coupling_eV": 1.1, "valence_top_at": "near k = (0, 0, 0.38)", "conduction_bottom_at": "zone-boundary point k = (0.5, 0, 0)", "valence_spin_splitting_meV": 0, "conduction_spin_splitting_meV": 0, "conduction_spin_splitting_coefficient_α_eV_Å": "under 0.05"}, "structure": {"cell": {"a": 3.613, "b": 9.416, "c": 10.627}, "sites": [["Rb", "2a", 0, 0.1079, 0], ["Ge", "2a", 0, 0.2592, 0.2973], ["Ge", "2b", 0.5, 0.35, 0.5886], ["Si", "2a", 0, 0.4891, 0.862], ["P", "2a", 0, 0.3064, 0.7218], ["P", "2b", 0.5, 0.1845, 0.4286], ["P", "2b", 0.5, 0.4291, 0.987]], "relaxed_in": "r²SCAN+rVV10", "starting_structure": "a calculated one, made by putting other elements into a structure from the Materials Project or the Crystallography Open Database and relaxing it with the learned potential PET-OMat"}, "ground_state": {"method": "r²SCAN+rVV10", "program": "dft", "energy_above_hull_meV_per_atom": 56, "magnetic_order": "none"}, "notes_on_the_results": {"notes": ["Without the coupling, neither edge is a threefold level that lies clear of the other bands, so no split-off energy is given.", "Spins at the valence edge: the band's two branches lie within 1 meV of each other. The edge lies 0.074 Å⁻¹ from the zone-boundary point k = (0, 0, 0.5), where time reversal makes them meet, and 41 meV higher than the band there. That is more than the splitting, so the edge has been moved by something else, and no linear coefficient describes it.", "Spins at the conduction edge: the band's two branches lie within 1 meV of each other. Near the zone-boundary point k = (0.5, 0, 0) they have no splitting that is linear in k, or one with a coefficient under 0.05 eV Å. The fit gives about 0.027, which is too small to be resolved here.", "The remaining notes are on the crystal's structure and ground state.", "At its size, the gap in r²SCAN+rVV10 is typically 20 to 40% too narrow, by our tests, and can be under half the real one."]}, "run_times": {"this_property": ["r²SCAN single point, 2 runs (14 atoms): 14 s (32 k-points) and 27 s (108 k-points) on 4 vCPUs (Intel Xeon).", "r²SCAN single point with band energies (14 atoms, 32 k-points, bands at 68 k-points): 13 s on 16 vCPUs (Intel Xeon).", "r²SCAN single point with band energies, 2 runs (14 atoms, 32 k-points): 21 s (bands at 16 k-points) and 25 s (bands at 7 k-points) on 4 vCPUs (Intel Xeon).", "r²SCAN+SOC single point with band energies (14 atoms, 32 k-points, with a search for the band edges over many further k-points): 72 s on 16 vCPUs (Intel Xeon).", "Together these used 28 vCPU-minutes."]}}